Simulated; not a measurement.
{"material": "PtSb on GaAs(001)", "family": "metallic compounds on III–V and II–VI semiconductors", "design": {"semiconductor": "GaAs", "face": "(001)", "contact": "PtSb"}, "name": "PtSb on GaAs(001)", "semiconductor": "GaAs", "semiconductor_face": "(001)", "contact": "PtSb", "contact_structure": "relaxed from COD 1538731", "contact_space_group": "P6_3/mmc", "spin": "none, so any magnetic order is left out", "terminating_element": null, "segregated_element": null, "method": "Periodic cells of alternating semiconductor and contact, each with two interfaces and its own orientation of the contact, which takes the strain. The learned potential PET-MAD chose each cell's endings and arrangement. Our DFT code then relaxed all but the semiconductor's middle in r²SCAN (PAW, 480 eV). A barrier joins r²SCAN's Fermi level to the bulk's HSE06 band edges through the electrostatic potential in that middle, with spin–orbit coupling in the valence edge. It and the interface energy are means of the cell's two interfaces. The interface energy is against the bulk semiconductor and the strained contact, whose strain energy is the learned potential's, at the chemical potentials given, which are in the middle of any range that is left free, and against the pure element for any added atoms. That with no reservoir has each cell at the potentials that favour it least, of those that the two crystals allow. A relaxation has settled once its forces are under 0.12 eV/Å and the next step promises under 0.03 eV, or once they are under 0.35 eV/Å and two steps have gained under 0.03 eV.", "check_against_measurements": {"summary": "This method failed its comparison with measurements on such contacts. Against 47 published barriers of cleanly laid contacts on III–V crystals, nearly all pure metals and two on an antimony-covered face, it was 0.30 eV off (root mean square), and 0.19 eV too low on average. The difference between two contacts on one crystal was 0.22 eV off, which is worse than the 0.17 eV of predicting none, though the difference between two semiconductors under one metal did beat that. These compounds, the ordered alloys and interface energies are unchecked. So these values are this method's, and aren't known to be a real contact's.", "properties": {}}, "notes": ["arsenic's chemical potential is against its layers as r²SCAN relaxed them, which lie much further apart than in grey arsenic", "every interface is clean and at 0 K; the search lets the outer 3 to 4 Å of each crystal mix, which for a reactive metal can take up most or all of the contact, as that may be only 11 Å thick", "the search is short and can miss the lowest arrangement, and the barriers have no image lowering or band bending", "the k-mesh is shifted to leave out the zone's centre, so states at a band's very edge aren't sampled; a negative barrier means that the Fermi level lies in the band, and its size is rough", "VASP supplied the band edges' small steps from the k-mesh to the true extrema, and the spin–orbit shift"], "electron_barrier_eV": 0.67, "hole_barrier_eV": 0.56, "hse06_band_gap_eV": 1.23, "interface_energy_J_per_m2": 0.63, "interface_energy_with_no_reservoir_J_per_m2": 1.11, "values_are": "means over the cells", "cells_without_a_result": 0, "barrier_standard_error_eV": 0.1, "barrier_standard_error_is": "from the 0.14 eV by which such a contact's cells usually scatter", "chemical_potentials_against_the_elements_eV": {"Ga": -0.45, "As": -0.45, "Pt": -0.43, "Sb": -0.43}, "cells": [{"contact_face": "(10-10)", "contact_strains_percent": [2.6, 1.8], "area_angstrom2": 96.5, "formula": "As42Ga50Pt41Sb32", "electron_barrier_eV": 0.61, "hole_barrier_eV": 0.62, "interface_energy_J_per_m2": 0.58, "rough_electron_barriers_at_the_semiconductors_upper_and_lower_faces_from_the_field_in_its_middle_eV": [0.56, 0.66], "k_mesh": [6, 2, 1], "largest_force_eV_per_angstrom": 0.042, "relaxation_settled": true, "thickest_mixed_layer_angstrom": 1.5, "contact_atoms": 73, "contact_atoms_over_3.6_angstrom_from_the_semiconductors": 48, "structure_from_the_learned_potential": {"lattice_angstrom": [[4.01, 4.01, 0.0], [-12.029, 12.029, 0.0], [-3.003, -1.016, 37.276]], "species": ["Sb", "Sb", "Sb", "Sb", "Sb", "Sb", "Sb", "Sb", "Pt", "Pt", "Pt", "Pt", "Pt", "Pt", "Pt", "Pt", "Ga", "Ga", "Ga", "Ga", "Ga", "Ga", "Ga", "As", "As", "As", "As", "As", "As", "Ga", "Ga", "Ga", "Ga", "Ga", "Ga", "As", "As", "As", "As", "As", "As", "Ga", "Ga", "Ga", "Ga", "Ga", "Ga", "As", "As", "As", "As", "As", "As", "Ga", "Ga", "Ga", "Ga", "Ga", "Ga", "As", "As", "As", "As", "As", "As", "Ga", "Ga", "Ga", "Ga", "Ga", "Ga", "As", "As", "As", "As", "As", "As", "Ga", "Ga", "Ga", "Ga", "Ga", "Ga", "As", "As", "As", "As", "As", "As", "Ga", "Ga", "Ga", "Ga", "Ga", "Ga", "As", "As", "As", "As", "As", "As", "Pt", "Ga", "Ga", "Ga", "Ga", "Ga", "Ga", "Ga", "Pt", "Pt", "Pt", "Pt", "Pt", "Pt", "Pt", "Pt", "Sb", "Sb", "Sb", "Sb", "Sb", "Sb", "Sb", "Sb", "Pt", "Pt", "Pt", "Pt", "Pt", "Pt", "Pt", "Pt", "Sb", "Sb", "Sb", "Sb", "Sb", "Sb", "Sb", "Sb", "Pt", "Pt", "Pt", "Pt", "Pt", "Pt", "Pt", "Pt", "Sb", "Sb", "Sb", "Sb", "Sb", "Sb", "Sb", "Sb", "Pt", "Pt", "Pt", "Pt", "Pt", "Pt", "Pt", "Pt"], "cartesian_positions_angstrom": [[2.021, 6.057, -14.064], [-4.024, 12.025, -13.907], [-10.904, 11.202, -13.807], [-1.145, 8.894, -13.815], [1.566, 2.556, -12.687], [-1.556, 5.512, -12.701], [-4.704, 8.364, -12.565], [-7.347, 11.687, -12.569], [-0.958, 2.979, -11.776], [0.959, 5.09, -11.799], [-4.656, 10.775, -11.564], [-7.383, 9.275, -11.573], [-4.033, 5.966, -11.536], [-7.99, 14.084, -11.537], [-1.745, 7.799, -11.199], [-10.331, 12.29, -11.198], [3.248, 4.59, -10.824], [-3.279, 3.466, -10.842], [-5.637, 13.716, -10.511], [-6.401, 6.349, -10.51], [-6.024, 10.018, -9.619], [-2.608, 6.156, -9.481], [-9.412, 13.896, -9.483], [2.105, 4.046, -8.578], [-2.09, 3.97, -8.595], [-2.074, 8.331, -8.53], [-9.954, 11.714, -8.539], [-6.049, 7.898, -8.5], [-5.982, 12.142, -8.506], [0.001, 4.007, -7.174], [-11.974, 12.017, -7.097], [-0.043, 8.023, -7.103], [-4.071, 8.0, -7.072], [-7.958, 12.042, -7.076], [-8.022, 8.016, -7.072], [-8.009, 10.026, -5.663], [-8.019, 14.039, -5.655], [-4.009, 6.0, -5.657], [-4.022, 10.018, -5.662], [0.02, 2.01, -5.712], [-0.018, 6.002, -5.712], [-6.015, 6.015, -4.253], [-6.015, 10.024, -4.253], [-2.005, 2.005, -4.253], [-2.005, 6.015, -4.253], [-10.024, 10.024, -4.253], [-10.024, 14.034, -4.253], [-6.015, 8.019, -2.835], [-6.015, 12.029, -2.835], [-2.005, 4.01, -2.835], [-2.005, 8.019, -2.835], [-10.024, 12.029, -2.835], [2.005, 4.01, -2.835], [-4.01, 4.01, -1.418], [-4.01, 8.019, -1.418], [0.0, 0.0, -1.418], [0.0, 4.01, -1.418], [-8.019, 8.019, -1.418], [-8.019, 12.029, -1.418], [-4.01, 6.015, 0.0], [-4.01, 10.024, 0.0], [0.0, 2.005, 0.0], [0.0, 6.015, 0.0], [-8.019, 10.024, 0.0], [-8.019, 14.034, 0.0], [-2.005, 2.005, 1.418], [-2.005, 6.015, 1.418], [-10.024, 10.024, 1.418], [2.005, 2.005, 1.418], [-6.015, 6.015, 1.418], [-6.015, 10.024, 1.418], [-2.005, 4.01, 2.835], [-2.005, 8.019, 2.835], [-10.024, 12.029, 2.835], [2.005, 4.01, 2.835], [-6.015, 8.019, 2.835], [-6.015, 12.029, 2.835], [0.0, 0.0, 4.253], [0.0, 4.01, 4.253], [-8.019, 8.019, 4.253], [-8.019, 12.029, 4.253], [-4.01, 4.01, 4.253], [-4.01, 8.019, 4.253], [-0.009, 2.019, 5.7], [0.011, 6.014, 5.678], [-8.034, 10.024, 5.676], [-8.01, 14.018, 5.698], [-4.013, 6.027, 5.671], [-4.011, 10.01, 5.668], [-10.023, 14.035, 7.057], [-6.021, 9.966, 7.09], [-2.004, 6.077, 7.094], [-6.019, 6.013, 7.097], [-6.011, 13.889, 7.122], [-2.012, 2.163, 7.123], [-6.145, 7.987, 8.531], [-1.891, 8.054, 8.539], [-2.317, 4.144, 8.613], [-5.705, 11.901, 8.603], [-10.073, 11.677, 8.833], [2.053, 4.377, 8.838], [2.021, 2.013, 9.425], [-0.207, 4.754, 9.64], [-7.817, 11.304, 9.634], [-4.023, 8.022, 9.656], [-7.605, 7.624, 10.63], [-0.421, 8.427, 10.641], [-1.331, 1.446, 10.964], [-6.652, 14.608, 10.973], [-1.807, 3.868, 11.432], [-6.201, 12.166, 11.416], [-3.228, 9.329, 11.635], [-4.817, 6.726, 11.653], [-8.072, 9.93, 11.715], [0.041, 6.13, 11.719], [3.034, 3.011, 11.864], [1.01, 1.021, 11.86], [-5.628, 9.406, 12.701], [-2.414, 6.596, 12.704], [-8.535, 12.466, 12.824], [0.553, 3.603, 12.816], [-2.87, 3.129, 13.991], [-5.131, 12.9, 13.993], [-6.037, 6.001, 14.015], [0.029, 0.018, 14.153], [-0.421, 2.593, 15.168], [-3.444, 5.546, 15.08], [-6.574, 8.422, 15.186], [-9.527, 11.462, 15.24], [1.554, 4.622, 15.244], [-1.506, 7.594, 15.16], [-4.614, 10.448, 15.064], [-7.533, 13.474, 15.19], [2.056, 2.05, 16.351], [-0.939, 5.118, 16.308], [-4.055, 7.983, 16.289], [-7.072, 10.923, 16.343], [-1.425, 1.575, 17.578], [-4.493, 4.547, 17.516], [-7.607, 7.44, 17.528], [-10.513, 10.503, 17.594], [-1.947, 4.065, 18.655], [-5.087, 6.983, 18.716], [-8.058, 9.966, 18.765], [1.087, 1.032, 18.692], [0.028, 6.094, 18.706], [-3.067, 8.978, 18.643], [-6.051, 11.968, 18.701], [3.067, 3.068, 18.754], [0.572, 3.577, 19.831], [-2.531, 6.526, 19.816], [-5.593, 9.432, 19.885], [-8.475, 12.567, 19.894], [-2.963, 3.055, 21.048], [-6.123, 5.96, 21.073], [-9.052, 8.984, 21.128], [0.114, 0.066, 21.104], [-3.569, 5.5, 22.2], [-6.595, 8.398, 22.392], [-9.427, 11.541, 22.225], [-0.388, 2.551, 22.18], [-1.572, 7.516, 22.178], [-4.621, 10.464, 22.202], [-7.481, 13.634, 22.374], [1.585, 4.593, 22.219]]}, "structure_relaxed_in_r2scan": {"lattice_angstrom": [[4.01, 4.01, 0.0], [-12.029, 12.029, 0.0], [-2.979, -1.027, 37.147]], "species": ["Sb", "Sb", "Sb", "Sb", "Sb", "Sb", "Sb", "Sb", "Pt", "Pt", "Pt", "Pt", "Pt", "Pt", "Pt", "Pt", "Ga", "Ga", "Ga", "Ga", "Ga", "Ga", "Ga", "As", "As", "As", "As", "As", "As", "Ga", "Ga", "Ga", "Ga", "Ga", "Ga", "As", "As", "As", "As", "As", "As", "Ga", "Ga", "Ga", "Ga", "Ga", "Ga", "As", "As", "As", "As", "As", "As", "Ga", "Ga", "Ga", "Ga", "Ga", "Ga", "As", "As", "As", "As", "As", "As", "Ga", "Ga", "Ga", "Ga", "Ga", "Ga", "As", "As", "As", "As", "As", "As", "Ga", "Ga", "Ga", "Ga", "Ga", "Ga", "As", "As", "As", "As", "As", "As", "Ga", "Ga", "Ga", "Ga", "Ga", "Ga", "As", "As", "As", "As", "As", "As", "Pt", "Ga", "Ga", "Ga", "Ga", "Ga", "Ga", "Ga", "Pt", "Pt", "Pt", "Pt", "Pt", "Pt", "Pt", "Pt", "Sb", "Sb", "Sb", "Sb", "Sb", "Sb", "Sb", "Sb", "Pt", "Pt", "Pt", "Pt", "Pt", "Pt", "Pt", "Pt", "Sb", "Sb", "Sb", "Sb", "Sb", "Sb", "Sb", "Sb", "Pt", "Pt", "Pt", "Pt", "Pt", "Pt", "Pt", "Pt", "Sb", "Sb", "Sb", "Sb", "Sb", "Sb", "Sb", "Sb", "Pt", "Pt", "Pt", "Pt", "Pt", "Pt", "Pt", "Pt"], "cartesian_positions_angstrom": [[2.001, 6.058, -14.078], [-4.031, 12.026, -13.877], [-10.908, 11.202, -13.764], [-1.169, 8.883, -13.766], [1.598, 2.564, -12.658], [-1.58, 5.542, -12.682], [-4.819, 8.36, -12.546], [-7.293, 11.681, -12.534], [-0.932, 2.994, -11.84], [0.929, 5.094, -11.838], [-4.544, 10.734, -11.537], [-7.491, 9.298, -11.532], [-4.047, 6.021, -11.542], [-7.972, 14.038, -11.536], [-1.652, 7.765, -11.156], [-10.401, 12.323, -11.203], [3.198, 4.636, -10.83], [-3.207, 3.451, -10.843], [-5.658, 13.778, -10.386], [-6.38, 6.27, -10.392], [-6.019, 10.032, -9.682], [-2.632, 6.156, -9.489], [-9.386, 13.891, -9.495], [2.116, 4.035, -8.573], [-2.106, 3.984, -8.572], [-2.062, 8.314, -8.502], [-9.964, 11.739, -8.512], [-6.038, 7.927, -8.504], [-5.998, 12.124, -8.49], [0.005, 4.011, -7.191], [-11.981, 12.018, -7.084], [-0.038, 8.027, -7.081], [-4.069, 8.009, -7.071], [-7.968, 12.035, -7.065], [-8.021, 8.015, -7.083], [-8.009, 10.02, -5.657], [-8.02, 14.037, -5.646], [-4.01, 6.011, -5.648], [-4.02, 10.022, -5.658], [0.016, 2.024, -5.706], [-0.015, 5.994, -5.704], [-6.015, 6.015, -4.253], [-6.015, 10.024, -4.253], [-2.005, 2.005, -4.253], [-2.005, 6.015, -4.253], [-10.024, 10.024, -4.253], [-10.024, 14.034, -4.253], [-6.015, 8.019, -2.835], [-6.015, 12.029, -2.835], [-2.005, 4.01, -2.835], [-2.005, 8.019, -2.835], [-10.024, 12.029, -2.835], [2.005, 4.01, -2.835], [-4.01, 4.01, -1.418], [-4.01, 8.019, -1.418], [0.0, 0.0, -1.418], [0.0, 4.01, -1.418], [-8.019, 8.019, -1.418], [-8.019, 12.029, -1.418], [-4.01, 6.015, 0.0], [-4.01, 10.024, 0.0], [0.0, 2.005, 0.0], [0.0, 6.015, 0.0], [-8.019, 10.024, 0.0], [-8.019, 14.034, 0.0], [-2.005, 2.005, 1.418], [-2.005, 6.015, 1.418], [-10.024, 10.024, 1.418], [2.005, 2.005, 1.418], [-6.015, 6.015, 1.418], [-6.015, 10.024, 1.418], [-2.005, 4.01, 2.835], [-2.005, 8.019, 2.835], [-10.024, 12.029, 2.835], [2.005, 4.01, 2.835], [-6.015, 8.019, 2.835], [-6.015, 12.029, 2.835], [0.0, 0.0, 4.253], [0.0, 4.01, 4.253], [-8.019, 8.019, 4.253], [-8.019, 12.029, 4.253], [-4.01, 4.01, 4.253], [-4.01, 8.019, 4.253], [-0.004, 2.018, 5.703], [-0.0, 6.014, 5.672], [-8.025, 10.027, 5.674], [-8.026, 14.02, 5.697], [-4.033, 6.032, 5.663], [-4.005, 10.011, 5.669], [-10.028, 14.034, 7.099], [-6.012, 9.958, 7.09], [-2.023, 6.086, 7.072], [-6.025, 6.014, 7.128], [-6.011, 13.918, 7.107], [-2.022, 2.137, 7.118], [-6.106, 8.002, 8.549], [-1.919, 8.036, 8.541], [-2.306, 4.148, 8.549], [-5.732, 11.917, 8.562], [-10.06, 11.692, 8.825], [1.995, 4.388, 8.864], [2.016, 2.027, 9.482], [-0.261, 4.734, 9.698], [-7.818, 11.319, 9.66], [-4.007, 8.014, 9.754], [-7.747, 7.668, 10.467], [-0.265, 8.391, 10.463], [-1.27, 1.406, 10.975], [-6.66, 14.66, 10.981], [-1.752, 3.769, 11.551], [-6.232, 12.247, 11.414], [-3.302, 9.49, 11.615], [-4.764, 6.567, 11.616], [-8.029, 9.938, 11.729], [-0.012, 6.144, 11.731], [3.032, 3.019, 11.9], [1.061, 1.019, 11.91], [-5.652, 9.238, 12.685], [-2.404, 6.721, 12.68], [-8.49, 12.47, 12.835], [0.574, 3.624, 12.826], [-2.896, 3.116, 14.01], [-5.125, 12.884, 13.973], [-6.034, 6.006, 13.991], [0.039, 0.017, 14.182], [-0.442, 2.564, 15.165], [-3.456, 5.573, 15.009], [-6.597, 8.426, 15.223], [-9.507, 11.482, 15.234], [1.527, 4.601, 15.241], [-1.497, 7.606, 15.175], [-4.59, 10.409, 14.966], [-7.492, 13.476, 15.202], [2.056, 2.042, 16.321], [-0.961, 5.12, 16.25], [-4.045, 7.989, 16.253], [-7.045, 10.915, 16.297], [-1.444, 1.541, 17.55], [-4.456, 4.569, 17.478], [-7.616, 7.414, 17.489], [-10.514, 10.485, 17.563], [-1.951, 4.037, 18.561], [-5.103, 7.014, 18.67], [-8.078, 10.01, 18.735], [1.101, 0.987, 18.627], [-0.003, 6.084, 18.666], [-3.015, 8.955, 18.568], [-6.004, 11.929, 18.643], [3.051, 3.062, 18.751], [0.542, 3.545, 19.762], [-2.528, 6.522, 19.741], [-5.61, 9.411, 19.81], [-8.437, 12.591, 19.831], [-2.965, 3.03, 20.972], [-6.114, 5.97, 21.01], [-9.037, 8.979, 21.052], [0.124, 0.038, 21.058], [-3.538, 5.492, 22.084], [-6.605, 8.414, 22.354], [-9.411, 11.522, 22.095], [-0.396, 2.52, 22.086], [-1.558, 7.52, 22.087], [-4.603, 10.438, 22.054], [-7.451, 13.59, 22.332], [1.566, 4.569, 22.132]]}}, {"contact_face": "(10-11)", "contact_strains_percent": [1.2, -4.0], "area_angstrom2": 80.4, "formula": "As35Ga40Pt27Sb30", "electron_barrier_eV": 0.73, "hole_barrier_eV": 0.5, "interface_energy_J_per_m2": 0.67, "rough_electron_barriers_at_the_semiconductors_upper_and_lower_faces_from_the_field_in_its_middle_eV": [0.79, 0.66], "k_mesh": [4, 4, 1], "largest_force_eV_per_angstrom": 0.075, "relaxation_settled": true, "thickest_mixed_layer_angstrom": 0.0, "contact_atoms": 57, "contact_atoms_over_3.6_angstrom_from_the_semiconductors": 39, "structure_from_the_learned_potential": {"lattice_angstrom": [[4.01, 8.019, 0.0], [-8.019, 4.01, 0.0], [3.739, -1.588, 36.829]], "species": ["Sb", "Sb", "Sb", "Pt", "Pt", "Pt", "Sb", "Sb", "Sb", "Pt", "Pt", "Pt", "Sb", "Sb", "Sb", "Ga", "Ga", "Ga", "Ga", "Ga", "As", "As", "As", "As", "As", "Ga", "Ga", "Ga", "Ga", "Ga", "As", "As", "As", "As", "As", "Ga", "Ga", "Ga", "Ga", "Ga", "As", "As", "As", "As", "As", "Ga", "Ga", "Ga", "Ga", "Ga", "As", "As", "As", "As", "As", "Ga", "Ga", "Ga", "Ga", "Ga", "As", "As", "As", "As", "As", "Ga", "Ga", "Ga", "Ga", "Ga", "As", "As", "As", "As", "As", "Ga", "Ga", "Ga", "Ga", "Ga", "As", "As", "As", "As", "As", "Ga", "Ga", "Ga", "Ga", "Ga", "Pt", "Sb", "Sb", "Sb", "Pt", "Pt", "Sb", "Sb", "Sb", "Pt", "Pt", "Pt", "Pt", "Pt", "Pt", "Sb", "Sb", "Sb", "Sb", "Sb", "Sb", "Pt", "Pt", "Pt", "Sb", "Sb", "Sb", "Pt", "Pt", "Pt", "Sb", "Sb", "Sb", "Pt", "Pt", "Pt", "Sb", "Sb", "Sb", "Pt", "Pt", "Pt"], "cartesian_positions_angstrom": [[-1.47, 7.193, -15.1], [-5.48, 5.855, -15.033], [2.539, 8.525, -15.024], [-2.276, 9.382, -13.754], [1.869, 4.143, -13.692], [-2.293, 2.76, -13.726], [-3.03, 5.032, -12.526], [1.143, 6.392, -12.387], [-7.014, 3.568, -12.314], [-5.538, 5.838, -12.261], [-1.46, 7.133, -12.261], [2.587, 8.639, -12.251], [-0.081, 9.518, -11.949], [-4.004, 8.218, -11.924], [-0.018, 2.951, -11.929], [-2.029, 10.142, -10.006], [-1.218, 6.129, -9.971], [-1.895, 1.771, -9.983], [-5.936, 6.003, -9.883], [1.308, 5.941, -9.696], [-1.996, 3.98, -8.749], [-1.99, 8.066, -8.576], [-6.005, 7.977, -8.483], [-6.008, 4.03, -8.464], [1.985, 7.937, -8.421], [-0.067, 3.956, -7.147], [-3.923, 4.026, -7.15], [-3.964, 8.018, -7.104], [-0.046, 8.078, -7.046], [-8.018, 3.987, -7.033], [-4.001, 2.057, -5.663], [-3.989, 6.009, -5.694], [-4.0, 9.998, -5.656], [-0.014, 2.001, -5.664], [-0.023, 5.995, -5.71], [2.005, 6.015, -4.253], [-2.005, 2.005, -4.253], [-2.005, 6.015, -4.253], [-2.005, 10.024, -4.253], [-6.015, 6.015, -4.253], [2.005, 8.019, -2.835], [-2.005, 4.01, -2.835], [-2.005, 8.019, -2.835], [-6.015, 4.01, -2.835], [2.005, 4.01, -2.835], [-4.01, 8.019, -1.418], [4.01, 8.019, -1.418], [0.0, 4.01, -1.418], [0.0, 8.019, -1.418], [-4.01, 4.01, -1.418], [-4.01, 10.024, 0.0], [0.0, 2.005, 0.0], [0.0, 6.015, 0.0], [-4.01, 2.005, 0.0], [-4.01, 6.015, 0.0], [-2.005, 6.015, 1.418], [-2.005, 10.024, 1.418], [-6.015, 6.015, 1.418], [2.005, 6.015, 1.418], [-2.005, 2.005, 1.418], [-2.005, 8.019, 2.835], [-6.015, 4.01, 2.835], [2.005, 4.01, 2.835], [2.005, 8.019, 2.835], [-2.005, 4.01, 2.835], [0.0, 4.01, 4.253], [0.0, 8.019, 4.253], [-4.01, 4.01, 4.253], [-4.01, 8.019, 4.253], [0.0, 0.0, 4.253], [-0.013, 6.018, 5.65], [-3.965, 2.011, 5.708], [-4.08, 5.996, 5.651], [-3.975, 10.044, 5.658], [0.005, 1.989, 5.706], [-2.076, 5.957, 6.998], [2.026, 6.076, 7.028], [-1.971, 10.078, 7.102], [-6.032, 6.001, 7.162], [-1.964, 1.988, 7.185], [-2.02, 7.964, 8.364], [1.958, 4.098, 8.441], [-1.92, 4.053, 8.551], [2.008, 7.97, 8.614], [-6.029, 4.011, 8.69], [-4.009, 8.354, 9.701], [-0.103, 7.268, 9.724], [-3.902, 3.768, 9.93], [0.08, 4.796, 9.912], [-4.054, 11.682, 10.186], [-3.58, 9.721, 11.746], [-0.943, 8.608, 11.906], [-0.9, 1.793, 11.947], [-4.947, 7.104, 11.977], [-3.525, 2.899, 12.151], [0.506, 4.127, 12.254], [1.975, 6.307, 12.603], [-1.981, 5.034, 12.626], [-6.02, 3.671, 12.678], [-2.783, 7.438, 13.581], [1.239, 8.679, 13.665], [-6.849, 5.948, 13.793], [-6.053, 3.824, 15.371], [-2.062, 5.223, 15.318], [1.976, 6.513, 15.303], [-3.483, 2.87, 15.086], [0.487, 4.206, 15.124], [-3.504, 9.527, 15.094], [-0.611, 0.809, 15.563], [-4.602, 6.195, 15.505], [-0.6, 7.536, 15.465], [-5.332, 8.38, 16.897], [-1.329, 9.701, 16.892], [-1.352, 3.037, 16.892], [-6.083, 3.946, 18.2], [-2.09, 5.298, 18.185], [1.924, 6.62, 18.185], [-4.631, 6.244, 18.47], [-0.611, 7.589, 18.444], [-0.625, 0.907, 18.465], [0.84, 3.197, 18.672], [-3.165, 8.54, 18.671], [-3.174, 1.875, 18.685], [-3.902, 10.779, 19.978], [-3.919, 4.101, 20.022], [0.077, 5.442, 19.981], [-4.645, 6.301, 21.38], [-0.648, 7.657, 21.326], [-0.655, 0.981, 21.305], [-3.198, 8.623, 21.508], [-3.194, 1.943, 21.549], [0.822, 3.306, 21.517]]}, "structure_relaxed_in_r2scan": {"lattice_angstrom": [[4.01, 8.019, 0.0], [-8.019, 4.01, 0.0], [3.711, -1.576, 36.828]], "species": ["Sb", "Sb", "Sb", "Pt", "Pt", "Pt", "Sb", "Sb", "Sb", "Pt", "Pt", "Pt", "Sb", "Sb", "Sb", "Ga", "Ga", "Ga", "Ga", "Ga", "As", "As", "As", "As", "As", "Ga", "Ga", "Ga", "Ga", "Ga", "As", "As", "As", "As", "As", "Ga", "Ga", "Ga", "Ga", "Ga", "As", "As", "As", "As", "As", "Ga", "Ga", "Ga", "Ga", "Ga", "As", "As", "As", "As", "As", "Ga", "Ga", "Ga", "Ga", "Ga", "As", "As", "As", "As", "As", "Ga", "Ga", "Ga", "Ga", "Ga", "As", "As", "As", "As", "As", "Ga", "Ga", "Ga", "Ga", "Ga", "As", "As", "As", "As", "As", "Ga", "Ga", "Ga", "Ga", "Ga", "Pt", "Sb", "Sb", "Sb", "Pt", "Pt", "Sb", "Sb", "Sb", "Pt", "Pt", "Pt", "Pt", "Pt", "Pt", "Sb", "Sb", "Sb", "Sb", "Sb", "Sb", "Pt", "Pt", "Pt", "Sb", "Sb", "Sb", "Pt", "Pt", "Pt", "Sb", "Sb", "Sb", "Pt", "Pt", "Pt", "Sb", "Sb", "Sb", "Pt", "Pt", "Pt"], "cartesian_positions_angstrom": [[-1.443, 7.223, -15.118], [-5.478, 5.853, -15.047], [2.577, 8.509, -15.016], [-2.233, 9.424, -13.763], [1.894, 4.154, -13.711], [-2.274, 2.76, -13.742], [-3.059, 5.001, -12.518], [1.183, 6.365, -12.322], [-7.006, 3.518, -12.24], [-5.568, 5.807, -12.275], [-1.441, 7.088, -12.308], [2.604, 8.645, -12.263], [-0.087, 9.48, -11.951], [-3.981, 8.167, -11.928], [-0.004, 2.995, -11.916], [-2.041, 10.184, -9.962], [-1.216, 6.16, -9.934], [-1.848, 1.738, -9.975], [-5.937, 6.01, -9.883], [1.27, 5.96, -9.656], [-2.031, 3.978, -8.761], [-2.014, 8.102, -8.562], [-6.015, 7.987, -8.478], [-6.01, 4.056, -8.424], [1.999, 7.937, -8.387], [-0.089, 3.953, -7.162], [-3.92, 4.024, -7.138], [-3.98, 8.031, -7.096], [-0.052, 8.083, -7.046], [-8.02, 3.998, -7.01], [-4.005, 2.057, -5.655], [-3.99, 6.017, -5.688], [-4.004, 10.005, -5.647], [-0.014, 2.014, -5.656], [-0.026, 5.993, -5.712], [2.005, 6.015, -4.253], [-2.005, 2.005, -4.253], [-2.005, 6.015, -4.253], [-2.005, 10.024, -4.253], [-6.015, 6.015, -4.253], [2.005, 8.019, -2.835], [-2.005, 4.01, -2.835], [-2.005, 8.019, -2.835], [-6.015, 4.01, -2.835], [2.005, 4.01, -2.835], [-4.01, 8.019, -1.418], [4.01, 8.019, -1.418], [0.0, 4.01, -1.418], [0.0, 8.019, -1.418], [-4.01, 4.01, -1.418], [-4.01, 10.024, 0.0], [0.0, 2.005, 0.0], [0.0, 6.015, 0.0], [-4.01, 2.005, 0.0], [-4.01, 6.015, 0.0], [-2.005, 6.015, 1.418], [-2.005, 10.024, 1.418], [-6.015, 6.015, 1.418], [2.005, 6.015, 1.418], [-2.005, 2.005, 1.418], [-2.005, 8.019, 2.835], [-6.015, 4.01, 2.835], [2.005, 4.01, 2.835], [2.005, 8.019, 2.835], [-2.005, 4.01, 2.835], [0.0, 4.01, 4.253], [0.0, 8.019, 4.253], [-4.01, 4.01, 4.253], [-4.01, 8.019, 4.253], [0.0, 0.0, 4.253], [-0.01, 6.017, 5.647], [-3.962, 2.009, 5.702], [-4.074, 5.996, 5.65], [-3.974, 10.042, 5.655], [0.006, 1.991, 5.699], [-2.069, 5.952, 6.999], [2.026, 6.066, 7.027], [-1.97, 10.066, 7.096], [-6.024, 5.995, 7.157], [-1.958, 1.973, 7.178], [-2.012, 7.959, 8.366], [1.975, 4.083, 8.439], [-1.907, 4.037, 8.535], [2.023, 7.965, 8.61], [-6.018, 3.997, 8.667], [-3.99, 8.386, 9.699], [-0.086, 7.247, 9.727], [-3.887, 3.691, 9.912], [0.082, 4.771, 9.908], [-4.025, 11.665, 10.174], [-3.571, 9.722, 11.746], [-0.937, 8.633, 11.891], [-0.91, 1.814, 11.909], [-4.993, 7.09, 11.954], [-3.518, 2.912, 12.174], [0.492, 4.151, 12.295], [1.978, 6.328, 12.582], [-1.996, 5.069, 12.615], [-6.026, 3.71, 12.65], [-2.834, 7.463, 13.569], [1.258, 8.668, 13.692], [-6.872, 5.943, 13.833], [-6.041, 3.826, 15.382], [-2.056, 5.234, 15.34], [1.959, 6.49, 15.319], [-3.47, 2.88, 15.076], [0.484, 4.195, 15.146], [-3.507, 9.531, 15.096], [-0.629, 0.807, 15.543], [-4.609, 6.217, 15.464], [-0.612, 7.55, 15.418], [-5.33, 8.37, 16.912], [-1.307, 9.709, 16.885], [-1.369, 3.028, 16.891], [-6.075, 3.954, 18.177], [-2.094, 5.304, 18.185], [1.92, 6.62, 18.175], [-4.635, 6.259, 18.492], [-0.617, 7.589, 18.406], [-0.625, 0.906, 18.457], [0.829, 3.209, 18.675], [-3.16, 8.55, 18.667], [-3.177, 1.89, 18.671], [-3.879, 10.8, 19.959], [-3.929, 4.125, 20.003], [0.06, 5.456, 19.956], [-4.659, 6.312, 21.4], [-0.643, 7.646, 21.349], [-0.652, 0.995, 21.309], [-3.207, 8.638, 21.477], [-3.2, 1.944, 21.446], [0.811, 3.354, 21.532]]}}], "notes_on_the_results": {"notes": ["the search could add or remove atoms at the chemical potentials given, as if from a reservoir, and the interface energy includes what that gained; had the two crystals been their only source, with pure elements left over, the same cells would give 1.11 J/m², or less if those elements reacted in turn", "the calculated gap is 0.2 to 0.4 eV narrower than the measured one"]}, "run_times": ["structure search with the learned potential PET-MAD, 2 runs (132 to 165 atoms): 401 to 743 s each on 16 vCPUs (AMD EPYC, Intel Xeon).", "r²SCAN relaxation in our DFT code, 2 runs (132 to 165 atoms): 210 to 553 s each on 16 vCPUs (AMD EPYC).", "r²SCAN single point in our DFT code (165 atoms): 793 s on 60 vCPUs (AMD EPYC).", "r²SCAN single point in our DFT code (132 atoms): 140 s on 60 vCPUs (AMD EPYC)."]}